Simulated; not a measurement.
{"material": "amorphous Al₀.₆Ta₀.₄O₁.₉ on monolayer MoS₂", "family": "amorphous insulators on monolayer channels", "design": {"channel": "MoS2", "host": "Al", "guest": "Ta", "share": 0.4, "nitrogen": 0}, "what": "one cell of amorphous Al₀.₆Ta₀.₄O₁.₉", "formula": "Al23Ta15O72", "method": "Quenched from the melt with the learned potential PET-MAD, which also gave the vibrations, and relaxed with its cell in r²SCAN (our DFT code). The gap with vibrations is from one snapshot, so its difference from the gap at rest is noisy. A gap is at Γ. It passes over one filled level for every 20 anions, and up to as many empty ones that are spread over fewer than ten atoms. The optical permittivity is from r²SCAN in VASP.", "check_against_measurements": {"summary": "This method failed its check, against 20 barriers for holes by photoemission on MoS₂ and WS₂ of one or more layers. A change of insulator was 1.31 eV off (root mean square), where 0.5 was allowed and predicting no change gives 1.28. The values were 1.0 eV off, and the worst, one each of TiO₂ and ZnO, 2.5 eV. Three changes of channel on silica were 0.95 eV off, against 0.57. Six conduction edges by internal photoemission were from 0.4 eV too low to 1.4 eV too high. These figures are from before hydrogen was tethered to the anions in the melt. The channel's gap, which the barrier for electrons subtracts, is unchecked, as are the density, the permittivity and the bonds.", "properties": {}}, "caveats": ["By our own rule, a cell is partly crystallised if its cations' strongest Bragg peak is over half a perfect crystal's. Glassy ones have 0.15 to 0.4 of it, and some lie between.", "The hybrid's gaps of these glasses can miss those of real films by about 2 eV either way. Silica's is 9.9 eV against a measured 8.9 (Afanas'ev and Stesmans, 2000)."], "quench_ps": 13.8, "partly_crystallised": false, "density_g_cm3": 4.883, "optical_permittivity_zz": 3.07, "gap_ev": {"r2scan": 4.329, "hse06": 5.436, "dielectric_dependent_pbe0": 6.938, "dielectric_dependent_pbe0_with_vibrations": 6.583}, "cations": {"Al": {"anions_around": 4.087, "median_bond_angstrom": 1.789}, "Ta": {"anions_around": 5.867, "median_bond_angstrom": 1.982}}, "largest_force_left_ev_angstrom": 0.056, "structure_from_learned_potential": {"lattice_angstrom": [[11.547, 0.0, 0.0], [0.0, 11.547, 0.0], [0.0, 0.0, 11.547]], "sites_fractional": [["Ta", 0.7259, 0.5032, 0.0556], ["O", 0.561, 0.696, 0.3095], ["O", 0.7554, 0.2299, 0.3228], ["Ta", 0.8541, 0.0346, 0.1232], ["Al", 0.8661, 0.9288, 0.8517], ["Ta", 0.8812, 0.2868, 0.2244], ["O", 0.888, 0.4052, 0.7074], ["Al", 0.1998, 0.5325, 0.2273], ["Al", 0.3698, 0.157, 0.4742], ["O", 0.946, 0.0556, 0.9267], ["Al", 0.4387, 0.2903, 0.888], ["O", 0.3643, 0.6011, 0.4298], ["O", 0.8477, 0.9959, 0.7115], ["Al", 0.0968, 0.7412, 0.9015], ["Al", 0.3753, 0.7002, 0.8544], ["Al", 0.8651, 0.7533, 0.1484], ["O", 0.626, 0.8645, 0.6613], ["O", 0.0349, 0.2364, 0.1692], ["Al", 0.4712, 0.8673, 0.6883], ["O", 0.0267, 0.9783, 0.5618], ["O", 0.5722, 0.5592, 0.5486], ["O", 0.4117, 0.9842, 0.761], ["O", 0.8266, 0.4217, 0.1549], ["Ta", 0.4045, 0.4919, 0.0367], ["O", 0.5986, 0.2822, 0.1782], ["O", 0.257, 0.4632, 0.9525], ["Al", 0.6415, 0.7498, 0.7696], ["O", 0.1003, 0.4805, 0.1247], ["O", 0.4426, 0.4068, 0.3858], ["O", 0.5582, 0.1965, 0.9242], ["O", 0.5998, 0.8132, 0.0826], ["O", 0.8258, 0.1873, 0.0852], ["O", 0.3301, 0.2327, 0.8066], ["O", 0.7153, 0.9902, 0.1833], ["Ta", 0.0947, 0.4621, 0.9647], ["Ta", 0.5258, 0.5587, 0.3985], ["O", 0.7928, 0.6465, 0.0683], ["O", 0.0052, 0.8576, 0.861], ["O", 0.6413, 0.4599, 0.3309], ["O", 0.5692, 0.512, 0.083], ["Al", 0.8168, 0.1183, 0.4129], ["O", 0.7415, 0.0162, 0.4876], ["O", 0.1835, 0.4691, 0.3609], ["O", 0.3108, 0.9003, 0.1955], ["Ta", 0.1056, 0.107, 0.236], ["Ta", 0.6254, 0.8311, 0.2414], ["O", 0.047, 0.0002, 0.1087], ["O", 0.1868, 0.034, 0.8623], ["O", 0.5249, 0.9355, 0.3157], ["O", 0.0068, 0.7583, 0.1836], ["Al", 0.2943, 0.7012, 0.5251], ["O", 0.0095, 0.1983, 0.7355], ["O", 0.3922, 0.6471, 0.992], ["Al", 0.0344, 0.2664, 0.4624], ["O", 0.6446, 0.1067, 0.7046], ["O", 0.3165, 0.0247, 0.4132], ["Ta", 0.1614, 0.9657, 0.4749], ["O", 0.1939, 0.8111, 0.4892], ["O", 0.7927, 0.2296, 0.8434], ["O", 0.1019, 0.3562, 0.5629], ["O", 0.4625, 0.1737, 0.346], ["O", 0.382, 0.5862, 0.7525], ["O", 0.3407, 0.4963, 0.1798], ["Al", 0.2273, 0.5623, 0.7364], ["O", 0.7523, 0.8071, 0.8554], ["O", 0.1162, 0.9391, 0.3095], ["O", 0.7451, 0.4499, 0.91], ["O", 0.4104, 0.3107, 0.0367], ["O", 0.8465, 0.8725, 0.0475], ["Al", 0.0816, 0.9685, 0.9523], ["Al", 0.0303, 0.3626, 0.6971], ["Al", 0.7131, 0.9879, 0.6293], ["Ta", 0.2806, 0.4327, 0.4834], ["O", 0.4378, 0.1591, 0.6082], ["O", 0.9142, 0.1792, 0.5192], ["Al", 0.7657, 0.3698, 0.7797], ["Ta", 0.5167, 0.4911, 0.7058], ["O", 0.0324, 0.6103, 0.9363], ["Al", 0.5747, 0.2204, 0.6255], ["O", 0.2791, 0.2751, 0.4641], ["Al", 0.9541, 0.0877, 0.6381], ["O", 0.9593, 0.3392, 0.3531], ["O", 0.9079, 0.0818, 0.2785], ["O", 0.7236, 0.0083, 0.928], ["Al", 0.6764, 0.1319, 0.8539], ["O", 0.1245, 0.4573, 0.7774], ["O", 0.629, 0.6027, 0.7561], ["Al", 0.9408, 0.2034, 0.8764], ["O", 0.1054, 0.1427, 0.398], ["O", 0.4828, 0.4317, 0.8649], ["O", 0.6264, 0.2589, 0.4917], ["O", 0.2241, 0.0661, 0.6051], ["O", 0.6234, 0.3482, 0.7092], ["O", 0.4762, 0.074, 0.1207], ["O", 0.3925, 0.7847, 0.5986], ["Ta", 0.3982, 0.0251, 0.2521], ["O", 0.0065, 0.3263, 0.9374], ["O", 0.4004, 0.4186, 0.6146], ["O", 0.497, 0.7853, 0.8198], ["Al", 0.7, 0.8691, 0.9872], ["Ta", 0.2923, 0.087, 0.7495], ["Al", 0.519, 0.2096, 0.0774], ["O", 0.1594, 0.8332, 0.0119], ["O", 0.2579, 0.1251, 0.2028], ["O", 0.2189, 0.7009, 0.8175], ["Ta", 0.1564, 0.8228, 0.1824], ["O", 0.2198, 0.5768, 0.5864], ["O", 0.7785, 0.7869, 0.2679], ["O", 0.2144, 0.6846, 0.228], ["Ta", 0.5812, 0.3018, 0.341]]}, "structure_after_r2scan": {"lattice_angstrom": [[11.526, -0.375, 0.264], [-0.375, 11.525, -0.041], [0.264, -0.041, 11.505]], "sites_fractional": [["Ta", 0.7076, 0.4776, 0.0899], ["O", 0.5574, 0.7005, 0.3163], ["O", 0.7652, 0.2305, 0.3104], ["Ta", 0.86, 0.0298, 0.1212], ["Al", 0.8708, 0.9191, 0.8406], ["Ta", 0.9053, 0.2897, 0.2149], ["O", 0.8842, 0.4089, 0.7207], ["Al", 0.1865, 0.5283, 0.2349], ["Al", 0.3775, 0.1689, 0.4647], ["O", 0.9423, 0.0438, 0.9217], ["Al", 0.4371, 0.2909, 0.8923], ["O", 0.3669, 0.5894, 0.4347], ["O", 0.8449, 0.9935, 0.7067], ["Al", 0.0944, 0.7388, 0.902], ["Al", 0.3734, 0.6984, 0.8614], ["Al", 0.8525, 0.7479, 0.152], ["O", 0.628, 0.8641, 0.657], ["O", 0.061, 0.2387, 0.1652], ["Al", 0.4728, 0.8662, 0.6873], ["O", 0.0251, 0.9794, 0.5595], ["O", 0.5797, 0.5523, 0.543], ["O", 0.4151, 0.9858, 0.7536], ["O", 0.8475, 0.4166, 0.1523], ["Ta", 0.3975, 0.4923, 0.0435], ["O", 0.6236, 0.3063, 0.1555], ["O", 0.2497, 0.4514, 0.9612], ["Al", 0.639, 0.7536, 0.7655], ["O", 0.0857, 0.4756, 0.1356], ["O", 0.4639, 0.4004, 0.3727], ["O", 0.5522, 0.1988, 0.9191], ["O", 0.5954, 0.8108, 0.0907], ["O", 0.8533, 0.1826, 0.0732], ["O", 0.3345, 0.233, 0.8035], ["O", 0.7146, 0.9975, 0.1857], ["Ta", 0.089, 0.4592, 0.973], ["Ta", 0.5327, 0.5553, 0.395], ["O", 0.7777, 0.6266, 0.0968], ["O", 0.0057, 0.8499, 0.8572], ["O", 0.6598, 0.4744, 0.3085], ["O", 0.5525, 0.5186, 0.0956], ["Al", 0.8212, 0.1233, 0.4049], ["O", 0.7361, 0.0209, 0.4795], ["O", 0.1766, 0.4646, 0.3703], ["O", 0.312, 0.897, 0.1861], ["Ta", 0.1139, 0.1071, 0.2319], ["Ta", 0.6237, 0.8391, 0.2466], ["O", 0.047, 0.0022, 0.1039], ["O", 0.1893, 0.0321, 0.8568], ["O", 0.5156, 0.9372, 0.3178], ["O", 0.9965, 0.7594, 0.1794], ["Al", 0.2965, 0.7016, 0.5201], ["O", 0.9998, 0.2004, 0.7399], ["O", 0.3845, 0.6468, 0.9983], ["Al", 0.0419, 0.2677, 0.4582], ["O", 0.6457, 0.1091, 0.6975], ["O", 0.317, 0.0349, 0.406], ["Ta", 0.1624, 0.9641, 0.4721], ["O", 0.2006, 0.8126, 0.487], ["O", 0.7843, 0.2268, 0.8493], ["O", 0.1026, 0.3564, 0.569], ["O", 0.4784, 0.1806, 0.336], ["O", 0.3807, 0.5857, 0.7563], ["O", 0.3252, 0.4938, 0.1861], ["Al", 0.2263, 0.5657, 0.7395], ["O", 0.7507, 0.8049, 0.8532], ["O", 0.1161, 0.9365, 0.307], ["O", 0.7268, 0.4375, 0.936], ["O", 0.4124, 0.3103, 0.0436], ["O", 0.8375, 0.8674, 0.0478], ["Al", 0.0802, 0.9651, 0.9493], ["Al", 0.0226, 0.3618, 0.7071], ["Al", 0.7145, 0.9916, 0.6237], ["Ta", 0.266, 0.4337, 0.4948], ["O", 0.4431, 0.1659, 0.5982], ["O", 0.9169, 0.1788, 0.5173], ["Al", 0.7584, 0.3707, 0.7981], ["Ta", 0.5124, 0.49, 0.7057], ["O", 0.0317, 0.6059, 0.9452], ["Al", 0.5838, 0.2247, 0.6212], ["O", 0.2822, 0.2782, 0.4627], ["Al", 0.9554, 0.0908, 0.6358], ["O", 0.9703, 0.3375, 0.3521], ["O", 0.9151, 0.0838, 0.2746], ["O", 0.7068, 0.0054, 0.9265], ["Al", 0.6655, 0.1247, 0.8516], ["O", 0.1225, 0.4563, 0.7831], ["O", 0.6247, 0.6066, 0.7501], ["Al", 0.9262, 0.1967, 0.889], ["O", 0.11, 0.1448, 0.3938], ["O", 0.4756, 0.4361, 0.8667], ["O", 0.6374, 0.2762, 0.4864], ["O", 0.2252, 0.0628, 0.603], ["O", 0.6204, 0.3504, 0.714], ["O", 0.4927, 0.0806, 0.1206], ["O", 0.3972, 0.783, 0.5941], ["Ta", 0.4011, 0.0225, 0.2454], ["O", 0.9998, 0.3218, 0.9423], ["O", 0.3918, 0.4245, 0.6112], ["O", 0.4958, 0.7892, 0.8205], ["Al", 0.6937, 0.8676, 0.9863], ["Ta", 0.2997, 0.0865, 0.742], ["Al", 0.5261, 0.2205, 0.0746], ["O", 0.1556, 0.8346, 0.0103], ["O", 0.269, 0.1222, 0.1971], ["O", 0.2216, 0.7023, 0.821], ["Ta", 0.1508, 0.8178, 0.1816], ["O", 0.2129, 0.5823, 0.5914], ["O", 0.7755, 0.802, 0.2731], ["O", 0.1978, 0.6821, 0.2359], ["Ta", 0.6009, 0.3086, 0.3336]]}, "run_times": ["r²SCAN and HSE06 on the channel in our DFT code, 2 runs (3 to 12 atoms): 8 to 30 s each on 16 vCPUs (AMD EPYC, Intel Xeon).", "melt, quench and vibrations of the glass with PET-MAD, 6 runs (110 atoms): 2,132 to 2,252 s each on 4 vCPUs (AMD EPYC).", "r²SCAN relaxation of the glass in our DFT code, 6 runs (110 atoms): 205 to 323 s each on 16 vCPUs (AMD EPYC, Intel Xeon).", "levels of the glass in our DFT code, once with HSE06 and twice with dielectric-dependent PBE0, 6 runs (110 atoms): 183 to 778 s each on 16 vCPUs (AMD EPYC, Intel Xeon).", "melt and quench of the film with PET-MAD, 16 runs (128 atoms): 789 to 2,928 s each on 4 vCPUs (AMD EPYC, Intel Xeon).", "relaxation of the sheet on the film with PET-MAD and D3, 16 runs (164 atoms): 311 to 569 s each on 4 vCPUs (AMD EPYC).", "r²SCAN+rVV10 relaxation of the stack in our DFT code, 16 runs (164 atoms): 71 to 203 s each on 16 vCPUs (AMD EPYC, Intel Xeon)."]}